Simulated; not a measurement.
{"formula": "NaHg6Tl", "space_group": "P4/mmm", "property": "electric field gradients and quadrupole couplings", "method": {"name": "r²SCAN", "program": "dft", "known_error": "These runs use's own PAW data, which differ from the ground state's."}, "notes": ["The gradients are for atoms at rest. Vzz is the tensor's principal value of largest size. A coupling is the size of eQVzz/h, for the isotope's tabulated quadrupole moment Q (Stone, IAEA, INDC(NDS)-0833, 2021). A site's number counts its element's sites in the structure's order.", "Spin–orbit coupling is left out, which can move the gradients at and beside Hg and Tl. In our tests it moved some heavy elements' by next to nothing, and Bi's in Bi₂Se₃ by over half."], "caution": "Some of these results are doubtful; see the notes after them.", "structure": {"cell": {"a": 6.791, "c": 4.522}, "sites": [["Na", "1a", 0, 0, 0], ["Hg", "2f", 0, 0.5, 0], ["Hg", "4k", 0.2398, 0.2398, 0.5], ["Tl", "1c", 0.5, 0.5, 0]], "relaxed_in": "r²SCAN", "starting_structure": "a calculated one from the Alexandria database"}, "values": {"sites": {"Na": {"Vzz_1e21_V_per_m2": -0.16, "asymmetry": 0.0, "isotope": "23Na", "quadrupole_coupling_size_MHz": 0.41, "highest_NQR_line_MHz": 0.205}, "Hg1": {"Vzz_1e21_V_per_m2": 0.3, "asymmetry": 0.38, "Vzz_axis": "at right angles to c (towards a neighbouring Tl)", "isotope": "201Hg", "quadrupole_coupling_size_MHz": 2.77, "highest_NQR_line_MHz": 1.42}, "Hg2": {"Vzz_1e21_V_per_m2": 1.97, "asymmetry": 0.95, "Vzz_axis": "at right angles to c", "isotope": "201Hg", "quadrupole_coupling_size_MHz": 18.4, "highest_NQR_line_MHz": 10.5}, "Tl": {"Vzz_1e21_V_per_m2": -1.22, "asymmetry": 0.0}}}, "ground_state": {"method": "r²SCAN", "program": "dft", "energy_above_hull_meV_per_atom": 8, "magnetic_order": "none"}, "notes_on_the_results": {"notes": ["At Hg1, a coarser mesh of k-points changes the gradient by 8%.", "At Na and Tl, a coarser mesh of k-points may change the gradient by up to a quarter, or by 0.04 × 10²¹ V/m² where it is small.", "We haven't compared a gradient at Hg1, Hg2 and Tl with measurement, so the known error doesn't cover it.", "Where the asymmetry is near 1, Vzz's sign and axis say little."]}, "run_times": {"this_property": ["r²SCAN single point with electric field gradients (8 atoms, 1,944 k-points): 67 s on 4 vCPUs (Intel Xeon).", "r²SCAN single point with electric field gradients on a coarser k-mesh as a check (8 atoms, 882 k-points): 55 s on 4 vCPUs (Intel Xeon).", "Together these used 8.1 vCPU-minutes."]}}